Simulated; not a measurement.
{"material": "amorphous Zr₅₉Hf₄₁ oxide", "nominal_atomic_percent": {"Hf": 13.67, "O": 66.67, "Zr": 19.67}, "how_its_cells_were_made": "The learned potential PET-MAD-S 1.6 cooled 6 melts of about 102 atoms (starting temperature 4100 to 4400 K) at 90 to 290 K/ps, with its pressure corrected to DFT's, to 45% of their starting temperature, and then to 300 K in a few ps. VASP, in r²SCAN+rVV10 without spin, then relaxed each glass's atoms and volume at 0 K. Springs kept the hot anions from pairing. So fast a quench leaves more disorder than a real glass has, and the composition may really crystallise or unmix.", "cell": "Number 5 of 6. One cell's values scatter about the glass's.", "atoms_in_the_cell": {"Hf": 14, "O": 68, "Zr": 20}, "structure": {"method": "A learned potential's quench, last relaxed in r²SCAN+rVV10 by our DFT code.", "cubic_cell_side_angstrom": 10.957, "positions_angstrom": {"Hf": [[6.4, 1.08, 0.18], [3.39, 7.1, 9.62], [4.21, 1.73, 8.19], [3.14, 10.5, 0.34], [6.66, 7.43, 8.56], [6.74, 7.88, 5.13], [10.95, 5.22, 0.9], [0.29, 3.42, 3.76], [5.26, 4.57, 9.0], [4.33, 0.19, 5.55], [7.86, 5.91, 0.44], [5.15, 3.66, 5.35], [8.4, 5.09, 5.86], [8.07, 3.4, 3.0]], "O": [[7.78, 7.93, 10.78], [3.21, 0.12, 7.34], [8.41, 9.14, 5.85], [4.12, 5.39, 10.54], [3.68, 5.01, 5.75], [5.08, 10.46, 10.76], [3.46, 6.36, 2.24], [3.53, 2.47, 6.42], [6.17, 10.29, 5.04], [6.08, 6.8, 1.29], [2.38, 3.17, 3.7], [2.58, 1.28, 1.3], [5.13, 1.84, 4.54], [2.89, 8.41, 10.93], [3.28, 1.16, 9.86], [0.19, 0.15, 6.94], [8.04, 1.56, 3.68], [2.31, 7.26, 4.69], [2.94, 8.35, 8.06], [6.95, 4.07, 4.67], [5.79, 8.58, 7.03], [0.93, 9.97, 4.13], [8.66, 3.36, 6.96], [9.89, 3.56, 2.01], [10.1, 0.47, 0.47], [4.6, 4.21, 3.38], [7.11, 8.69, 3.13], [1.12, 4.96, 5.14], [8.55, 0.79, 7.01], [3.46, 3.55, 8.84], [9.44, 4.2, 4.33], [4.72, 6.26, 8.04], [1.03, 2.87, 8.26], [10.45, 7.82, 4.5], [1.62, 10.23, 9.92], [2.0, 6.0, 7.38], [0.77, 3.41, 0.17], [7.9, 9.01, 8.56], [4.26, 9.33, 2.07], [9.96, 5.86, 6.8], [5.82, 0.83, 7.31], [0.12, 1.54, 3.13], [9.32, 4.68, 10.72], [7.18, 6.47, 6.79], [5.64, 1.04, 2.11], [6.96, 4.54, 1.68], [7.58, 0.4, 9.59], [1.6, 9.71, 1.68], [3.31, 0.23, 3.82], [7.35, 10.31, 1.11], [5.22, 7.93, 9.94], [5.87, 2.5, 9.62], [9.41, 6.41, 1.71], [6.92, 5.55, 9.57], [5.9, 3.55, 7.32], [0.46, 2.75, 5.76], [1.02, 5.08, 2.61], [8.1, 6.62, 4.34], [10.05, 8.91, 1.28], [1.02, 6.56, 10.76], [7.89, 2.21, 0.96], [9.3, 10.11, 3.52], [3.62, 9.25, 5.43], [9.31, 2.31, 9.16], [4.13, 3.25, 1.03], [10.42, 9.04, 9.55], [0.57, 8.65, 6.76], [5.05, 7.0, 4.81]], "Zr": [[7.5, 2.18, 8.12], [0.52, 6.72, 6.03], [9.08, 7.94, 3.05], [2.76, 5.35, 3.8], [1.64, 9.96, 7.95], [9.72, 2.45, 0.16], [7.23, 10.22, 7.11], [10.87, 10.78, 2.35], [2.63, 2.83, 10.73], [3.76, 7.26, 6.34], [7.08, 10.91, 3.24], [2.0, 3.91, 6.79], [2.75, 9.16, 3.57], [5.85, 8.75, 0.91], [4.9, 5.2, 1.58], [3.84, 2.06, 2.83], [0.73, 8.55, 0.05], [10.42, 2.07, 7.31], [10.37, 9.76, 5.47], [8.79, 9.74, 10.42]]}}, "density": {"method": "The volume that VASP's r²SCAN+rVV10 gave after the learned potential's quench.", "known_error": "It was 4% from the measured density (root mean square) in 45 oxide glasses and dense films.", "g_per_cm3": 6.83}, "thermal_conductivity": {"method": "Calculated by the harmonic theory of Allen and Feldman, in r²SCAN+rVV10 without spin, by our plane-wave PAW DFT code. That relaxed the cell's atoms again at its volume, to 0.003 eV/Å, and found its force constants by perturbation theory, at 500 eV and Γ. They were interpolated to 4×4×4 wavevectors, with the long-ranged forces of the Born charges. A mode's diffusivity sums its couplings to the others by the heat flux, and we gave that sum's delta function a Gaussian's standard deviation of 1.1 meV, which is four spacings of the lower half of the modes. The modes have Bose–Einstein statistics, and the structure is frozen at every temperature. Anharmonicity, the long free paths of sound waves, any electrons' heat and a film's interfaces are left out.", "known_error": "It usually reads low, and it failed its check on films. For about 55 bulk oxide glasses at room temperature, it gave a median 0.8 of the measured value, and 0.65 to 1.1 for eight in ten. About a quarter of those were measured as diffusivities, which we multiplied by our own heat capacities. For 19 oxide and nitride films the median was 0.8 too, but that range was 0.5 to 1.6, and it predicted the changes between one laboratory's films no better than assuming none. In–Zn and In–Ga–Zn oxides read 0.45 to 0.75, and no oxide of Hf or Zr could be checked. Other temperatures are nearly unchecked, and the cold values can be much lower still, as Si₃N₄'s was at 100 K.", "cautions": ["Some of these results are doubtful; see the notes after them."], "at_300_k_w_per_m_k": 0.902, "along_x_y_and_z_at_300_k_w_per_m_k": [0.901, 0.973, 0.832], "by_temperature_w_per_m_k": {"100 K": 0.441, "150 K": 0.616, "200 K": 0.745, "250 K": 0.837, "300 K": 0.902, "400 K": 0.983, "500 K": 1.03, "600 K": 1.05}, "notes_on_the_results": {"cautions": ["In this cell, some interpolated modes away from Γ are imaginary, and are left out."]}}, "dielectric_response": {"method": "Perturbation theory in r²SCAN+rVV10 by our DFT code, on a shifted 2×2×2 mesh, with the ions' part from the harmonic modes at Γ. One soft mode can dominate that part in a cell.", "known_error": "These weren't themselves checked against measurements. In 356 oxide cells both constants were a median 2% above those of a method in VASP, whose static constant erred by about 25% against measured oxides. That one was 1.6 to 1.8 times too high for five of nine films with much La or Zr, and only 0.4 to 0.6 of the four highest measured constants, those of Nb₂O₅, SrTa₂O₆, LaLuO₃ and a bismuth borate.", "electronic_dielectric_constant": 4.42, "static_dielectric_constant": 21.4, "mean_born_charges_e": {"Hf": 5.05, "O": -2.54, "Zr": 5.08}}, "notes_on_the_results": {"remarks": ["1 of the 6 melts showed Bragg peaks at first, and ended amorphous only when cooled again, faster."]}, "run_times": ["r²SCAN+rVV10 relaxation, perturbation theory with a field and Allen–Feldman sums in our DFT code (102 atoms): 767 s on 16 vCPUs (AMD EPYC)."]}